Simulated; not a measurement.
{"conductor": "Co (fcc)", "space_group": "Fm-3m (225)", "shape": "a free-standing wire along [110]", "atoms_in_the_bare_cut's_repeat": "Co18", "nominal_diameter_nm_at_PBEsol's_lattice": 0.99, "series": ["The wires of Co (fcc) along [110]"], "about": "The ballistic conductance counts the channels that are open along the current, with the atoms at rest. It's the most that this perfect periodic structure could pass, with ideal contacts, and isn't a resistivity: a real line conducts far less once it's longer than a mean free path, and roughness can scatter its surface's states most.", "method": "Plane-wave PAW DFT in VASP, in PBEsol, r²SCAN and RPBE, at 450 eV, with the datasets Co, about 11 Å of vacuum and no dipole correction. The structure is PBEsol's, and in r²SCAN and RPBE it's scaled evenly to that method's own bulk volume, without being relaxed again. The self-consistent run, which gives the work function, has a Gaussian smearing of 0.06 eV, and k-points that span 60 Å or more. In its fixed potential we took the bands and their slopes at 78 k-points in PBEsol, on a mesh that is 3 times as fine near the Fermi level. Our own script then continued each level linearly across its cell of that mesh, found the chemical potential at 300 K, and averaged the number of open channels over the electrons' energies. The bulk's values are calculated likewise, along the same direction. The nominal diameter and cross-section are those of a cylinder that holds the conductor's atoms at the bulk's mean volume for an atom. The excess energy is at 0 K, over as much of the bulk crystal as its atoms make. 1 fΩ m² is 10⁻¹⁵ Ω m², and one quantum is 77.5 µS.", "structure_found_by": "Of the round cuts of about this diameter through the crystal, we took the one that breaks the fewest bonds for its girth, by a count of bonds and not by DFT. It keeps PBEsol's bulk lattice along its axis, in the shortest repeat. PBEsol relaxed all its atoms, both as cut and from a shaken start with no symmetry. The shaken one ended no lower, to within 7 meV, so PBEsol then relaxed the other. Longer repeats and other packings weren't searched, so it needn't be the lowest form, and a real wire might reconstruct or break up. PBEsol's relaxation has 0.1 eV of smearing, and k-points that span 80 Å or more. With those it also tried a start with parallel moments and one with mixed signs. As in the bulk, it was relaxed with moments, and the lowest state was kept. The other methods start from its moments. Each method's final run also started from larger moments, whose state is taken, with no further relaxation, if it's over 3 meV lower. PBEsol was also searched again with its final run's settings, from parallel and mixed moments, and the lowest settled state is taken if it's over 3 meV lower, in that method alone and with no further relaxation. Another magnetic order may be lower still.", "tests": "Our sums gave free electrons' exact conductance within 1% in one, two and three dimensions, but they can miscount at a node or a small gap, usually upwards, unless the mesh there is very fine. Several metals' bulk conductances are within about 1% of those that a second code, our DFT code, gave by another method, and CoSi's and CuAl2's within 3%. A finer mesh moved most tested bulks' by at most about 1%. In six wires, of Cu, Ru, Mo, NiAl, CoSi and NbAs, a cutoff of 600 eV, 5 Å more vacuum or denser k-points in the self-consistent run moved r²SCAN's conductance by at most 1.3%, its excess energy by 0.2% and its work function by 0.09 eV (2%). Two other settings matter more. ", "lab_check": "The conductance hasn't been checked against measurements. The work functions missed our check, on 24 clean faces of ten elements, in films of 1.5 nm or more, against Derry, Kern and Worth's recommended values (as arXiv:1902.07811 quotes them). On average r²SCAN's were 0.28 eV (5.9%) off, PBEsol's 0.20 eV (4.2%) and RPBE's 0.41 eV (8.7%), mostly too low, where our mark was 5%. Their changes between faces were 38 to 43% off, against a mark of 35%, though about 89% had the right sign.", "doubts": ["Some of these results are doubtful; see the notes after them."], "results": {"PBEsol": {"ballistic_conductance_along": {"[110]": {"in_quanta_of_2e2_over_h": 13.7, "per_area_of_the_cross_section_per_fOhm_m2": 1.39, "the_bulk's_per_fOhm_m2": 1.66, "over_the_bulk's": 0.835, "quanta_with_the_chemical_potential_shifted_by_eV": {"-0.2": 14.2, "-0.1": 13.5, "+0.1": 14.2, "+0.2": 13.9}, "percent_in_the_up_spin": 44, "conductivity_over_the_bulk's_if_all_states_had_one_lifetime": 0.879}}, "density_of_states_at_the_chemical_potential_per_eV_and_atom_of_the_conductor": 1.07, "the_bulk's_density_of_states": 1.17, "work_function_eV": 4.65, "excess_energy_eV_per_atom": 0.752, "excess_energy_per_nominal_surface_J_m2": 2.86, "moments_in_the_atoms'_spheres_muB": {"least": 1.62, "most": 1.8, "sum": 30.62}}, "r²SCAN": {"lengths_scaled_by": 1.0144, "ballistic_conductance_along": {"[110]": {"in_quanta_of_2e2_over_h": 13.0, "per_area_of_the_cross_section_per_fOhm_m2": 1.28, "the_bulk's_per_fOhm_m2": 1.3, "over_the_bulk's": 0.985, "quanta_with_the_chemical_potential_shifted_by_eV": {"-0.2": 12.8, "-0.1": 12.8, "+0.1": 13.4, "+0.2": 12.8}, "percent_in_the_up_spin": 49, "conductivity_over_the_bulk's_if_all_states_had_one_lifetime": 0.929}}, "density_of_states_at_the_chemical_potential_per_eV_and_atom_of_the_conductor": 0.788, "the_bulk's_density_of_states": 0.623, "work_function_eV": 4.5, "excess_energy_eV_per_atom": 0.727, "excess_energy_per_nominal_surface_J_m2": 2.69, "moments_in_the_atoms'_spheres_muB": {"least": 1.84, "most": 1.98, "sum": 34.14}}, "RPBE": {"lengths_scaled_by": 1.0254, "ballistic_conductance_along": {"[110]": {"in_quanta_of_2e2_over_h": 13.8, "per_area_of_the_cross_section_per_fOhm_m2": 1.33, "the_bulk's_per_fOhm_m2": 1.59, "over_the_bulk's": 0.834, "quanta_with_the_chemical_potential_shifted_by_eV": {"-0.2": 14.4, "-0.1": 13.2, "+0.1": 13.8, "+0.2": 13.9}, "percent_in_the_up_spin": 44, "conductivity_over_the_bulk's_if_all_states_had_one_lifetime": 0.903}}, "density_of_states_at_the_chemical_potential_per_eV_and_atom_of_the_conductor": 1.04, "the_bulk's_density_of_states": 1.24, "work_function_eV": 4.32, "excess_energy_eV_per_atom": 0.59, "excess_energy_per_nominal_surface_J_m2": 2.14, "moments_in_the_atoms'_spheres_muB": {"least": 1.72, "most": 1.86, "sum": 32.06}}}, "agreement_on_the_conductance_per_area": {"[110]": {"range_across_methods_as_percent_of_their_mean": 8, "it_is": "within 3% of the bulk's in at least one method"}}, "inside_the_wire": {"about": "In PBEsol. The shares of the conductance along [110] weigh each state by its projections on the atoms' spheres, which favour d orbitals.", "a_bond_joins_atoms_of_the_ideal_cut_within_A": 2.94, "percent_of_the_bulk's_bonds_lost": 22, "mean_change_in_a_bond's_length_percent": -1.4, "widest_distance_across_between_nuclei_A": 9.2, "percent_of_atoms_that_lost_a_bond": 67, "percent_of_the_conductance_on_those": 70}, "structure_in_PBEsol": {"repeat_A": [[2.4482, 0.0, 0.0]], "currents'_directions": {"[110]": [1.0, 0.0, 0.0]}, "atoms_A": [["Co", 0.0, 4.022, 8.85], ["Co", 1.224, 6.178, 8.817], ["Co", 1.224, 4.708, 10.836], ["Co", 0.0, 5.492, 6.831], ["Co", 1.224, 3.337, 6.849], ["Co", 0.0, 6.863, 10.817], ["Co", 1.224, 1.972, 8.834], ["Co", 0.0, 2.652, 10.806], ["Co", 1.224, 7.548, 6.861], ["Co", 0.0, 8.228, 8.833], ["Co", 1.224, 4.756, 4.9], ["Co", 0.0, 5.444, 12.767], ["Co", 0.0, 1.327, 6.872], ["Co", 1.224, 3.397, 12.736], ["Co", 0.0, 6.803, 4.931], ["Co", 1.224, 8.873, 10.795], ["Co", 0.0, 2.684, 4.942], ["Co", 1.224, 7.516, 12.725]], "their_moments_muB": [1.63, 1.63, 1.64, 1.64, 1.66, 1.66, 1.69, 1.7, 1.7, 1.69, 1.7, 1.7, 1.81, 1.77, 1.77, 1.81, 1.8, 1.8]}, "notes_on_the_results": {"doubts": ["A start with moments didn't settle or gave no result, so a lower magnetic state may be missed.", "In PBEsol a start from larger moments didn't settle or gave no result."]}, "run_times": ["PBEsol relaxation of a bulk crystal, in VASP, 2 runs (1 atoms): 10 to 25 s each on 16 vCPUs (AMD EPYC).", "PBEsol bands of a bulk crystal, in VASP (1 atoms): 62 s on 16 vCPUs (AMD EPYC).", "r²SCAN relaxation of a bulk crystal, in VASP, 2 runs (1 atoms): 33 to 88 s each on 16 vCPUs (AMD EPYC, Intel Xeon).", "r²SCAN bands of a bulk crystal, in VASP (1 atoms): 615 s on 16 vCPUs (Intel Xeon).", "RPBE relaxation of a bulk crystal, in VASP, 2 runs (1 atoms): 8 to 26 s each on 16 vCPUs (AMD EPYC, Intel Xeon).", "RPBE bands of a bulk crystal, in VASP (1 atoms): 93 s on 16 vCPUs (AMD EPYC).", "PBEsol relaxation of a wire, in VASP, 3 runs (18 atoms): 435 to 842 s each on 32 vCPUs (AMD EPYC, Intel Xeon).", "PBEsol single point of a wire, in VASP, 5 runs (18 atoms): 286 to 7,017 s each on 32 vCPUs (AMD EPYC, Intel Xeon).", "single point or bands in VASP, with no result: 12,091 s on 32 vCPUs (AMD EPYC).", "PBEsol bands of a wire, in VASP (18 atoms): 1,247 s on 32 vCPUs (AMD EPYC).", "PBEsol single point of a bulk crystal, in VASP (1 atoms): 160 s on 16 vCPUs (Intel Xeon).", "r²SCAN bands of a wire, in VASP (18 atoms): 5,895 s on 32 vCPUs (AMD EPYC).", "r²SCAN single point of a wire, in VASP (18 atoms): 943 s on 32 vCPUs (AMD EPYC).", "r²SCAN single point of a bulk crystal, in VASP (1 atoms): 451 s on 16 vCPUs (AMD EPYC).", "RPBE bands of a wire, in VASP (18 atoms): 1,383 s on 32 vCPUs (AMD EPYC).", "RPBE single point of a wire, in VASP (18 atoms): 606 s on 32 vCPUs (AMD EPYC).", "RPBE single point of a bulk crystal, in VASP (1 atoms): 153 s on 16 vCPUs (AMD EPYC)."]}